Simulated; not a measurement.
{"formula": "Pb2V2O5(SeO3)2", "space_group": "P-1", "property": "relaxed structure and ground state", "method": {"name": "r²SCAN+D3", "program": "dft", "in_general": "The crystal is relaxed with density functional theory in a plane-wave PAW code, using r²SCAN+D3, with spin. That is r²SCAN, a meta-GGA functional, with the D3(BJ) correction for dispersion forces. DFT starts from a learned potential's guess (PET-MAD or PET-OMat) where that lies near the starting structure, and from the starting structure too where the guess goes far. A few collinear magnetic orders are tried wherever a moment survives, and the relaxation keeps the starting symmetry unless such an order lowers it. All this is at 0 K, for perfectly ordered crystals, without zero-point energy, spin–orbit coupling or a Hubbard U. D3 adds an attraction between pairs of atoms, whose strength goes by their elements and their numbers of neighbours. It is used with Becke–Johnson damping and without its three-body term. D4 has one, but its pair terms differ too, since they depend on charges and have other fitted numbers. In the binding between layers, chains or molecules, that difference outweighed the triples in about half of 38 crystals that we compared. For some elements the pairs' strength can change abruptly with the number of neighbours, which put steps of up to 75 meV per atom in the energies of their measured crystals as we scaled the cells. Such steps turned up with Cr, Mn, Fe, Co, Ni, Ge, Mo, Tc, Ru, Pd, In, Sn, W, Re, Tl and Pb, though seldom with some of them.", "caveats": ["Spin–orbit coupling, which is left out, may narrow this gap. In our tests on 186 insulators with lead, pooled over methods from PBE and r²SCAN to hybrids and G₀W₀, it took 0.3 eV off the gap in the median, and up to 1.4."]}, "notes": ["The dispersion term of r²SCAN+D3 can change abruptly with an atom's number of neighbours. As we scaled measured crystals' cells, this put steps of up to 6 meV per atom in the energies of some with Pb. We didn't check this crystal or its elements' references for such a step. One could make its cell and energy wrong."], "structure": {"cell": {"a": 6.812, "b": 7.155, "c": 9.802, "alpha": 96.59, "beta": 93.36, "gamma": 95.52}, "sites": [["Pb", "2i", 0.1302, 0.449, 0.254], ["Pb", "2i", 0.1736, 0.1422, 0.8961], ["V", "2i", 0.3345, 0.9437, 0.2466], ["V", "2i", 0.3384, 0.8388, 0.5503], ["Se", "2i", 0.3363, 0.6602, 0.9508], ["Se", "2i", 0.3389, 0.4021, 0.5986], ["O", "2i", 0.1188, 0.7497, 0.9213], ["O", "2i", 0.117, 0.7314, 0.5313], ["O", "2i", 0.1352, 0.7827, 0.2252], ["O", "2i", 0.227, 0.3944, 0.746], ["O", "2i", 0.2578, 0.1227, 0.175], ["O", "2i", 0.2674, 0.471, 0.0367], ["O", "2i", 0.3322, 0.0247, 0.4332], ["O", "2i", 0.364, 0.9739, 0.7085], ["O", "2i", 0.4475, 0.702, 0.3702], ["O", "2i", 0.4533, 0.82, 0.0876], ["O", "2i", 0.4604, 0.6302, 0.6257]], "relaxed_in": "r²SCAN+D3", "starting_structure": "a measured one from the Crystallography Open Database", "before_relaxation": {"space_group": "P-1", "cell": {"a": 6.832, "b": 7.181, "c": 9.857, "alpha": 96.03, "beta": 93.66, "gamma": 95.45}, "sites": [["Pb", "2i", 0.1366, 0.4492, 0.2531], ["Pb", "2i", 0.1778, 0.1435, 0.8967], ["V", "2i", 0.3343, 0.9421, 0.2479], ["V", "2i", 0.3427, 0.8411, 0.5517], ["Se", "2i", 0.3335, 0.6621, 0.953], ["Se", "2i", 0.3416, 0.403, 0.6021], ["O", "2i", 0.1173, 0.7511, 0.9223], ["O", "2i", 0.1202, 0.7345, 0.5298], ["O", "2i", 0.1332, 0.785, 0.2276], ["O", "2i", 0.2287, 0.3922, 0.7468], ["O", "2i", 0.2608, 0.1207, 0.175], ["O", "2i", 0.2685, 0.4733, 0.0389], ["O", "2i", 0.3345, 0.0283, 0.4327], ["O", "2i", 0.3615, 0.972, 0.7088], ["O", "2i", 0.4472, 0.7025, 0.3676], ["O", "2i", 0.451, 0.8193, 0.0872], ["O", "2i", 0.4632, 0.6279, 0.6275]]}}, "values": {"volume_Å3_per_atom": 13.86, "density_g_per_cm3": 5.99, "formation_energy_eV_per_atom": -1.708, "band_gap_eV": 2.61, "least_direct_gap_eV": 2.66, "magnetic_order": "none"}, "measured": ["Measured at an unlisted temperature: a = 6.832 Å, b = 7.181 Å, c = 9.857 Å, α = 96.03°, β = 93.66° and γ = 95.45° (Li et al., Inorganic Chemistry, 2010; COD 4315913). The relaxed volume is 1.3% smaller. In the measured cell, the relaxed fractional coordinates put every atom within 0.05 Å of its measured place."], "notes_on_the_results": {"notes": ["Relaxed Pb₂V₂O₅(SeO₃)₂: space group P-1, 34 atoms in the primitive cell, 13.86 Å³ per atom, 5.99 g/cm³", "Neighbours: Pb1 has 6 O at 2.39 to 2.78 Å [2 more O at 3.09 Å]. Pb2 has 8 O at 2.47 to 2.86 Å [1 more O at 3.33 Å]. V1 has 6 O (5 at 1.64 to 2.09 and 1 at 2.38 Å) [VO₆ octahedron, uneven bonds, angles 72 to 103°]. V2 has 6 O at 1.62 to 2.35 Å [VO₆ octahedron, uneven bonds, angles 76 to 108°]. Se1 and Se2 have 3 O at 1.68 to 1.76 Å [SeO₃ trigonal pyramid]. O1 has 1 Se at 1.69 Å and 3 Pb (1 at 2.55, 1 at 2.84 and 1 at 2.86 Å). O2 has 1 V at 1.62 Å. O3 and O5 have 1 V at 1.64 to 1.68 Å and 2 Pb at 2.43 to 2.78 Å. O4 has 1 Se at 1.68 Å and 2 Pb at 2.47 and 2.78 Å. O6 has 1 Se at 1.72 Å and 2 Pb at 2.39 and 2.59 Å. O7 has 3 V (1 at 1.85, 1 at 1.86 and 1 at 2.35 Å, the nearest two 116° apart). O8 has 2 V at 1.72 and 2.09 Å (107° apart) and 1 Pb at 2.57 Å. O9 has 1 Se at 1.72 Å, 2 V at 2.13 and 2.38 Å and 1 Pb at 2.78 Å. O10 has 1 Se at 1.76 Å, 1 V at 1.96 Å (Se–O–V 128°) and 1 Pb at 2.52 Å. O11 has 1 Se at 1.74 Å and 1 V at 1.97 Å (Se–O–V 120°). The shortest V–V distance is 3.07 Å, Pb–V 3.62 Å and Pb–Pb 3.80 Å.", "Formation energy: −1.708 eV per atom, from fcc Pb (space group Fm-3m), bcc V (space group Im-3m), trigonal Se (space group P3_121) and O₂ molecules.", "Magnetism: no moments survive from a start with parallel spins.", "Band gap (r²SCAN+D3): 2.61 eV, indirect, from a point near k = (0.31, 0.1, −0.45) to a point near k = (−0.33, 0.4, 0.33). The least direct gap is 2.66 eV, at a point near k = (0.46, 0.31, −0.57). Spin–orbit coupling, which is left out, may narrow this gap. In our tests on 186 insulators with lead, pooled over methods from PBE and r²SCAN to hybrids and G₀W₀, it took 0.3 eV off the gap in the median, and up to 1.4. Here k is in the reciprocal axes of the conventional cell."]}, "run_times": {"this_calculation": ["The learned potential PET-OMat, first guess at the structure, which DFT may not use (34 atoms): 12 s on 4 vCPUs (AMD EPYC).", "r²SCAN+D3 single point, 2 runs (34 atoms): 11 s (24 k-points, spin-polarised) and 61 s (96 k-points) on 16 vCPUs.", "r²SCAN+D3 relaxation (34 atoms, 24 k-points, 9 steps): 16 s on 16 vCPUs (AMD EPYC).", "r²SCAN+D3 single point with band energies, 6 runs (34 atoms, 24 k-points): from 11 s (bands at 15 k-points) to 65 s (bands at 92 k-points) on 16 vCPUs, summing to 2.3 min.", "s-dftd3, D3 dispersion energies at several volumes (34 atoms): 1 s on 4 vCPUs (AMD EPYC).", "Together these used 61 vCPU-minutes."]}}